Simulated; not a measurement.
{"material": "amorphous Nb₀.₈Y₀.₂O₂.₃ on monolayer WSe₂", "family": "amorphous insulators on monolayer channels", "design": {"channel": "WSe2", "host": "Nb", "guest": "Y", "share": 0.2, "nitrogen": 0}, "what": "one periodic stack of amorphous Nb₀.₈Y₀.₂O₂.₃ and monolayer WSe₂, with two interfaces", "formula": "Nb29W12Y7H8O87Se24", "method": "A stack is periodic, with one perfect trigonal prismatic sheet of 12 formula units between the two faces of a film of the insulator. The film was melted and quenched alone by the learned potential PET-MAD, with every mass set to 25 u, and four hydrogens on each face, which extra anions balance (two H₂O in an oxide). Restraints kept it within 21 Å, the anions apart, and each hydrogen on an anion near its face. That potential, with D3's dispersion, laid the sheet on the film and set the stack's height. Then r²SCAN+rVV10 relaxed its atoms for up to about eight steps at Γ, and r²SCAN at one other k-point lined up the sheet and the film's middle by the potentials at their atoms. The insulator's edges are medians over 6 cells of the glass alone, which PET-MAD quenched and r²SCAN relaxed. They are from PBE0 with 1/ε∞ of exact exchange, in one snapshot of PET-MAD's zero-point and 300 K vibrations. The sheet is cut from the 2H crystal, as r²SCAN+rVV10 relaxes that. Its edges are the free sheet's in HSE06, each moved as spin–orbit coupling moves r²SCAN's. The code is our DFT code, but for the crystal, the spin–orbit shifts and the glass's ε∞, which are VASP's.", "check_against_measurements": {"summary": "This method failed its check, against 20 barriers for holes by photoemission on MoS₂ and WS₂ of one or more layers. A change of insulator was 1.31 eV off (root mean square), where 0.5 was allowed and predicting no change gives 1.28. The values were 1.0 eV off, and the worst, one each of TiO₂ and ZnO, 2.5 eV. Three changes of channel on silica were 0.95 eV off, against 0.57. Six conduction edges by internal photoemission were from 0.4 eV too low to 1.4 eV too high. These figures are from before hydrogen was tethered to the anions in the melt. The channel's gap, which the barrier for electrons subtracts, is unchecked, as are the density, the permittivity and the bonds.", "properties": {}}, "caveats": ["The barriers rest on the dipoles of the film's faces, which the potential and the assumed amount of hydrogen set, and the standard errors leave that out. The potential feels no long-range field, and nothing keeps a film unpolarised. So a stack's barriers are for the film's middle, between faces whose own can differ by 2 eV. An insulator that is grown on a sheet may meet it quite differently, and its screening of the sheet's gap isn't included.", "A stack has a gap if r²SCAN gives it over 0.3 eV at its one k-point. The others are averaged in, and the mean is unsound if they are the majority.", "By our own rule, a cell is partly crystallised if its cations' strongest Bragg peak is over half a perfect crystal's. Glassy ones have 0.15 to 0.4 of it, and some lie between.", "The hybrid's gaps of these glasses can miss those of real films by about 2 eV either way. Silica's is 9.9 eV against a measured 8.9 (Afanas'ev and Stesmans, 2000).", "The quick quench leaves defects in some films, such as molecules of water, or silicon with under four anions."], "this_stack": {"electron_barrier_ev": 0.059, "hole_barrier_ev": 3.481, "r2scan_gap_at_one_k_point_ev": 1.325}, "mean_of_all_stacks": {"electron_barrier_ev": -0.048, "hole_barrier_ev": 3.588, "percent_with_a_gap": 100.0}, "partly_crystallised": false, "strongest_bragg_peak_of_the_cations": 0.309, "closest_pair_across_without_hydrogen": {"atoms": "Se–O", "angstrom": 3.2}, "hydrogens_on_no_anion": 0, "oxygens_with_two_or_more_hydrogens": 2, "quench_ps": 14.4, "structure_from_learned_potential": {"lattice_angstrom": [[11.424, 0.0, 0.0], [-5.712, 9.894, 0.0], [0.0, 0.0, 26.448]], "sites_fractional": [["W", 0.1777, 0.6628, 0.0663], ["Se", 0.8467, 0.3311, 0.005], ["Se", 0.845, 0.3309, 0.1296], ["W", 0.3445, 0.9977, 0.0663], ["Se", 0.0118, 0.664, 0.0036], ["Se", 0.0124, 0.6647, 0.1295], ["W", 0.177, 0.1628, 0.0662], ["Se", 0.845, 0.8308, 0.0035], ["Se", 0.8447, 0.8303, 0.1293], ["W", 0.3449, 0.4978, 0.0662], ["Se", 0.0114, 0.1642, 0.0035], ["Se", 0.012, 0.1636, 0.1299], ["W", 0.5137, 0.8302, 0.0663], ["Se", 0.178, 0.4967, 0.0035], ["Se", 0.1792, 0.4981, 0.1297], ["W", 0.5115, 0.3303, 0.0664], ["Se", 0.1782, 0.9967, 0.0032], ["Se", 0.1781, 0.9971, 0.1293], ["W", 0.678, 0.6639, 0.0664], ["Se", 0.3449, 0.3301, 0.0035], ["Se", 0.3439, 0.3304, 0.1282], ["W", 0.8453, 0.9975, 0.0666], ["Se", 0.512, 0.6636, 0.0031], ["Se", 0.5116, 0.6634, 0.1293], ["W", 0.678, 0.1635, 0.0668], ["Se", 0.346, 0.8303, 0.0042], ["Se", 0.3459, 0.8304, 0.1279], ["W", 0.8455, 0.4983, 0.0669], ["Se", 0.5111, 0.1631, 0.0041], ["Se", 0.5108, 0.164, 0.1295], ["W", 0.0116, 0.8308, 0.0663], ["Se", 0.6786, 0.4968, 0.0037], ["Se", 0.6775, 0.4971, 0.1294], ["W", 0.0131, 0.3306, 0.0671], ["Se", 0.679, 0.9981, 0.0035], ["Se", 0.6785, 0.9972, 0.1295], ["Nb", 0.1635, 0.9579, 0.5014], ["Y", 0.5723, 0.2175, 0.8238], ["O", 0.7632, 0.3672, 0.6461], ["Y", 0.3621, 0.1307, 0.6015], ["O", 0.5489, 0.8517, 0.5721], ["O", 0.1992, 0.7237, 0.3402], ["O", 0.553, 0.7643, 0.4073], ["O", 0.483, 0.8005, 0.3123], ["Nb", 0.3568, 0.619, 0.6943], ["Nb", 0.3676, 0.4391, 0.6129], ["O", 0.861, 0.8147, 0.6235], ["Nb", 0.0346, 0.9586, 0.6402], ["O", 0.0186, 0.5711, 0.4875], ["O", 0.8053, 0.9087, 0.7819], ["O", 0.7214, 0.7425, 0.5346], ["Nb", 0.6181, 0.3694, 0.686], ["O", 0.8658, 0.4506, 0.7354], ["Y", 0.748, 0.7613, 0.7058], ["O", 0.304, 0.8429, 0.2452], ["O", 0.9758, 0.9284, 0.7103], ["O", 0.5692, 0.2357, 0.5719], ["Nb", 0.5957, 0.7185, 0.3354], ["Nb", 0.7494, 0.0485, 0.7772], ["Nb", 0.9957, 0.9423, 0.7874], ["O", 0.2838, 0.2711, 0.583], ["O", 0.8667, 0.9084, 0.4189], ["O", 0.3895, 0.8051, 0.6975], ["Y", 0.0974, 0.2436, 0.716], ["O", 0.5486, 0.6008, 0.2819], ["O", 0.2204, 0.5635, 0.8739], ["Nb", 0.4002, 0.411, 0.3016], ["O", 0.2088, 0.9827, 0.6641], ["O", 0.8527, 0.2247, 0.3509], ["O", 0.3582, 0.6506, 0.7759], ["O", 0.5438, 0.3447, 0.3373], ["O", 0.0652, 0.1207, 0.7899], ["O", 0.7069, 0.0401, 0.4196], ["Y", 0.1502, 0.7164, 0.4225], ["O", 0.9531, 0.6468, 0.3844], ["O", 0.7364, 0.6914, 0.3609], ["Nb", 0.403, 0.5831, 0.4368], ["O", 0.3907, 0.8889, 0.3967], ["O", 0.8734, 0.7193, 0.7758], ["O", 0.3652, 0.1076, 0.861], ["O", 0.79, 0.5243, 0.5564], ["O", 0.9533, 0.4102, 0.5616], ["O", 0.5661, 0.888, 0.8178], ["O", 0.5554, 0.3725, 0.4924], ["O", 0.701, 0.547, 0.7017], ["Nb", 0.4365, 0.8518, 0.7729], ["Nb", 0.1909, 0.1998, 0.416], ["Nb", 0.9851, 0.6135, 0.5563], ["Nb", 0.7579, 0.2854, 0.5774], ["O", 0.0139, 0.6126, 0.6291], ["O", 0.5529, 0.2835, 0.7484], ["O", 0.7666, 0.6135, 0.4626], ["O", 0.5156, 0.0006, 0.498], ["O", 0.3511, 0.1028, 0.5163], ["O", 0.6058, 0.9962, 0.7313], ["Nb", 0.9883, 0.4796, 0.6784], ["O", 0.442, 0.5452, 0.3683], ["O", 0.6842, 0.2662, 0.9049], ["O", 0.751, 0.9172, 0.3287], ["Nb", 0.8422, 0.0281, 0.3822], ["O", 0.1166, 0.1012, 0.4803], ["O", 0.8837, 0.1619, 0.7366], ["Nb", 0.5459, 0.2051, 0.4921], ["Nb", 0.1035, 0.4554, 0.5069], ["Nb", 0.5261, 0.913, 0.4392], ["O", 0.0149, 0.2836, 0.4858], ["O", 0.7283, 0.2592, 0.5039], ["O", 0.5251, 0.6549, 0.71], ["Nb", 0.3675, 0.8189, 0.5428], ["Nb", 0.183, 0.5753, 0.8119], ["Y", 0.0745, 0.1854, 0.5507], ["O", 0.2868, 0.4182, 0.6811], ["O", 0.5027, 0.5633, 0.4839], ["O", 0.7327, 0.1631, 0.8227], ["O", 0.6944, 0.8845, 0.6533], ["O", 0.2798, 0.1986, 0.7272], ["Nb", 0.8684, 0.7276, 0.4124], ["O", 0.1705, 0.9441, 0.7674], ["O", 0.4697, 0.3481, 0.6495], ["O", 0.0629, 0.9163, 0.8514], ["O", 0.4291, 0.7502, 0.4817], ["O", 0.41, 0.0472, 0.3199], ["O", 0.2347, 0.844, 0.901], ["O", 0.1256, 0.3862, 0.7885], ["O", 0.149, 0.5654, 0.7164], ["O", 0.8618, 0.0199, 0.5567], ["Nb", 0.3289, 0.0753, 0.7226], ["O", 0.2581, 0.4151, 0.2834], ["O", 0.0555, 0.8498, 0.4444], ["O", 0.1291, 0.0129, 0.5709], ["O", 0.4718, 0.1172, 0.6728], ["O", 0.3758, 0.9353, 0.5928], ["O", 0.0346, 0.7865, 0.5408], ["O", 0.2099, 0.425, 0.5533], ["Nb", 0.726, 0.868, 0.5827], ["O", 0.2562, 0.8546, 0.4909], ["O", 0.2977, 0.249, 0.3504], ["O", 0.0332, 0.1582, 0.3783], ["O", 0.011, 0.5769, 0.8225], ["O", 0.2816, 0.0963, 0.4174], ["Nb", 0.4346, 0.1835, 0.3652], ["O", 0.7301, 0.1304, 0.6033], ["O", 0.2874, 0.3727, 0.4381], ["Nb", 0.6505, 0.5535, 0.5236], ["O", 0.5401, 0.5294, 0.583], ["O", 0.3703, 0.6148, 0.6233], ["O", 0.2169, 0.5548, 0.4461], ["O", 0.4207, 0.3171, 0.2451], ["O", 0.0486, 0.125, 0.6402], ["O", 0.4141, 0.019, 0.78], ["O", 0.2048, 0.6626, 0.5552], ["O", 0.2616, 0.785, 0.8094], ["O", 0.5471, 0.1824, 0.4197], ["Nb", 0.3542, 0.8532, 0.3137], ["Y", 0.5517, 0.9719, 0.647], ["O", 0.0097, 0.3433, 0.6592], ["Nb", 0.2402, 0.939, 0.8404], ["O", 0.7146, 0.445, 0.8302], ["Nb", 0.8566, 0.5524, 0.7898], ["H", 0.8014, 0.2597, 0.3679], ["H", 0.9409, 0.2998, 0.3436], ["H", 0.3477, 0.8612, 0.2126], ["H", 0.3614, 0.2976, 0.2165], ["H", 0.2189, 0.7525, 0.9006], ["H", 0.7437, 0.2337, 0.8932], ["H", 0.7379, 0.3637, 0.903], ["H", 0.1172, 0.3229, 0.8145]]}, "structure_after_r2scan": {"lattice_angstrom": [[11.424, 0.0, 0.0], [-5.712, 9.894, 0.0], [0.0, 0.0, 26.448]], "sites_fractional": [["W", 0.195, 0.6349, 0.0645], ["Se", 0.864, 0.3028, 0.0023], ["Se", 0.8627, 0.3031, 0.1277], ["W", 0.3621, 0.9702, 0.0646], ["Se", 0.0296, 0.6365, 0.0011], ["Se", 0.0294, 0.6364, 0.1279], ["W", 0.1949, 0.1354, 0.0647], ["Se", 0.8628, 0.8034, 0.0015], ["Se", 0.8629, 0.8032, 0.1278], ["W", 0.3627, 0.4708, 0.0647], ["Se", 0.0294, 0.1365, 0.0015], ["Se", 0.0294, 0.1361, 0.1282], ["W", 0.5307, 0.803, 0.0647], ["Se", 0.1961, 0.4693, 0.0013], ["Se", 0.1964, 0.47, 0.1283], ["W", 0.5298, 0.3025, 0.0646], ["Se", 0.1955, 0.97, 0.0014], ["Se", 0.1955, 0.9693, 0.128], ["W", 0.6957, 0.6366, 0.0648], ["Se", 0.3625, 0.303, 0.0018], ["Se", 0.3624, 0.3028, 0.1271], ["W", 0.8629, 0.9702, 0.0647], ["Se", 0.5294, 0.6365, 0.0013], ["Se", 0.5296, 0.6365, 0.1282], ["W", 0.6952, 0.1357, 0.0647], ["Se", 0.3631, 0.8026, 0.0018], ["Se", 0.3628, 0.8026, 0.1268], ["W", 0.8631, 0.4704, 0.0647], ["Se", 0.5282, 0.1351, 0.0015], ["Se", 0.5289, 0.136, 0.128], ["W", 0.0296, 0.803, 0.0646], ["Se", 0.6959, 0.4706, 0.0019], ["Se", 0.6961, 0.4697, 0.1279], ["W", 0.0307, 0.3032, 0.0651], ["Se", 0.6962, 0.9698, 0.0014], ["Se", 0.6963, 0.9699, 0.128], ["Nb", 0.1602, 0.9653, 0.5013], ["Y", 0.571, 0.2331, 0.8267], ["O", 0.7453, 0.374, 0.6443], ["Y", 0.3534, 0.1326, 0.6016], ["O", 0.5506, 0.8638, 0.574], ["O", 0.1879, 0.7059, 0.3414], ["O", 0.5405, 0.7795, 0.4022], ["O", 0.4771, 0.8087, 0.3086], ["Nb", 0.3669, 0.6223, 0.7001], ["Nb", 0.3481, 0.4436, 0.6102], ["O", 0.8602, 0.8147, 0.6322], ["Nb", 0.0316, 0.9663, 0.6446], ["O", 0.0171, 0.5786, 0.4908], ["O", 0.802, 0.9252, 0.7841], ["O", 0.6845, 0.7065, 0.5557], ["Nb", 0.6109, 0.379, 0.6886], ["O", 0.8699, 0.4551, 0.7322], ["Y", 0.7523, 0.7732, 0.7135], ["O", 0.2758, 0.8197, 0.2439], ["O", 0.9805, 0.9506, 0.7149], ["O", 0.5621, 0.2346, 0.5698], ["Nb", 0.5894, 0.7292, 0.3333], ["Nb", 0.7402, 0.0599, 0.7778], ["Nb", 0.9962, 0.964, 0.792], ["O", 0.2509, 0.2532, 0.6072], ["O", 0.871, 0.9221, 0.4156], ["O", 0.4004, 0.8122, 0.6965], ["Y", 0.082, 0.2504, 0.7152], ["O", 0.5466, 0.6031, 0.2834], ["O", 0.2, 0.5841, 0.8727], ["Nb", 0.3985, 0.4113, 0.3037], ["O", 0.213, 0.0045, 0.668], ["O", 0.8435, 0.2189, 0.3367], ["O", 0.3485, 0.6622, 0.7753], ["O", 0.5422, 0.3283, 0.3454], ["O", 0.0554, 0.1409, 0.7941], ["O", 0.7061, 0.0474, 0.4161], ["Y", 0.1425, 0.7193, 0.424], ["O", 0.9451, 0.6537, 0.3858], ["O", 0.7218, 0.6969, 0.3658], ["Nb", 0.3998, 0.5994, 0.4341], ["O", 0.3688, 0.8816, 0.396], ["O", 0.8775, 0.7449, 0.7793], ["O", 0.3674, 0.1261, 0.8638], ["O", 0.7675, 0.5134, 0.5561], ["O", 0.9515, 0.4257, 0.5654], ["O", 0.5571, 0.8947, 0.8146], ["O", 0.5631, 0.372, 0.4795], ["O", 0.7158, 0.554, 0.7167], ["Nb", 0.4281, 0.8659, 0.7703], ["Nb", 0.1884, 0.2128, 0.4187], ["Nb", 0.9582, 0.6158, 0.5566], ["Nb", 0.7544, 0.2927, 0.5789], ["O", 0.0042, 0.6293, 0.6265], ["O", 0.5221, 0.2835, 0.7498], ["O", 0.7775, 0.6412, 0.4694], ["O", 0.5158, 0.0055, 0.5001], ["O", 0.3474, 0.1113, 0.5166], ["O", 0.5961, 0.0194, 0.732], ["Nb", 0.992, 0.4972, 0.677], ["O", 0.4292, 0.5549, 0.3661], ["O", 0.6973, 0.3028, 0.9036], ["O", 0.7518, 0.9232, 0.3259], ["Nb", 0.8412, 0.0382, 0.3789], ["O", 0.1152, 0.1136, 0.4831], ["O", 0.8697, 0.1674, 0.7344], ["Nb", 0.5451, 0.2043, 0.4929], ["Nb", 0.1055, 0.4723, 0.5127], ["Nb", 0.5187, 0.9327, 0.4352], ["O", 0.02, 0.299, 0.4936], ["O", 0.7291, 0.2634, 0.5052], ["O", 0.5308, 0.6548, 0.7204], ["Nb", 0.3743, 0.8307, 0.5434], ["Nb", 0.1673, 0.5916, 0.8098], ["Y", 0.0647, 0.1831, 0.5563], ["O", 0.2703, 0.4319, 0.6818], ["O", 0.5185, 0.586, 0.4739], ["O", 0.7278, 0.1746, 0.8238], ["O", 0.6913, 0.8933, 0.6584], ["O", 0.2689, 0.2203, 0.7272], ["Nb", 0.8638, 0.7384, 0.4132], ["O", 0.1763, 0.9797, 0.7711], ["O", 0.4921, 0.4037, 0.6528], ["O", 0.0667, 0.9358, 0.8545], ["O", 0.4341, 0.7681, 0.479], ["O", 0.3812, 0.0328, 0.3192], ["O", 0.248, 0.8563, 0.8982], ["O", 0.1146, 0.4043, 0.7845], ["O", 0.1533, 0.5884, 0.7108], ["O", 0.8552, 0.0024, 0.5555], ["Nb", 0.3328, 0.1088, 0.7266], ["O", 0.2585, 0.4087, 0.2803], ["O", 0.0549, 0.8608, 0.4437], ["O", 0.1229, 0.0116, 0.5725], ["O", 0.4749, 0.148, 0.6714], ["O", 0.3722, 0.9408, 0.5946], ["O", 0.021, 0.7895, 0.538], ["O", 0.2097, 0.4263, 0.5614], ["Nb", 0.7183, 0.8664, 0.5896], ["O", 0.2518, 0.8605, 0.4936], ["O", 0.2965, 0.2527, 0.3538], ["O", 0.0317, 0.1765, 0.3807], ["O", 0.9961, 0.589, 0.8149], ["O", 0.2742, 0.1014, 0.4216], ["Nb", 0.4196, 0.1675, 0.3679], ["O", 0.7338, 0.139, 0.6039], ["O", 0.2876, 0.3861, 0.4397], ["Nb", 0.6301, 0.5432, 0.5193], ["O", 0.4775, 0.457, 0.5617], ["O", 0.4129, 0.6307, 0.6278], ["O", 0.214, 0.5638, 0.4507], ["O", 0.4344, 0.3201, 0.2511], ["O", 0.0136, 0.115, 0.6407], ["O", 0.4112, 0.0345, 0.7829], ["O", 0.227, 0.6629, 0.555], ["O", 0.2493, 0.7991, 0.8037], ["O", 0.5273, 0.1404, 0.4212], ["Nb", 0.333, 0.8412, 0.3114], ["Y", 0.5515, 0.9873, 0.649], ["O", 0.0017, 0.3528, 0.6587], ["Nb", 0.2434, 0.9579, 0.8421], ["O", 0.7025, 0.4584, 0.8229], ["Nb", 0.8398, 0.5656, 0.7816], ["H", 0.7856, 0.2536, 0.3471], ["H", 0.9297, 0.2953, 0.3276], ["H", 0.3176, 0.8303, 0.2111], ["H", 0.3872, 0.2995, 0.219], ["H", 0.227, 0.7627, 0.8985], ["H", 0.7664, 0.2796, 0.8964], ["H", 0.7436, 0.3997, 0.9082], ["H", 0.1018, 0.3394, 0.8106]]}, "definitions": "The barrier for holes is the channel's valence edge less the insulator's, and that for electrons is the insulator's conduction edge less the channel's. By our own rule, the glass's valence edge passes over one filled level for every 20 anions, which in oxides usually puts it 0.2 to 0.7 eV under the highest, and with nitrogen can put it further. Its conduction edge passes over up to as many empty levels that are spread over fewer than ten atoms.", "run_times": ["r²SCAN and HSE06 on the channel in our DFT code, 2 runs (3 to 12 atoms): 24 to 45 s each on 16 vCPUs (AMD EPYC, Intel Xeon).", "melt, quench and vibrations of the glass with PET-MAD, 6 runs (99 atoms): 2,454 to 2,585 s each on 4 vCPUs (AMD EPYC).", "r²SCAN relaxation of the glass in our DFT code, 6 runs (99 atoms): 217 to 1,347 s each on 16 vCPUs (AMD EPYC, Intel Xeon).", "levels of the glass in our DFT code, once with HSE06 and twice with dielectric-dependent PBE0, 6 runs (99 atoms): 314 to 1,065 s each on 16 vCPUs (AMD EPYC, Intel Xeon).", "melt and quench of the film with PET-MAD, 16 runs (131 atoms): 2,088 to 4,476 s each on 4 vCPUs (AMD EPYC).", "relaxation of the sheet on the film with PET-MAD and D3, 16 runs (167 atoms): 264 to 765 s each on 4 vCPUs (AMD EPYC, Intel Xeon).", "r²SCAN+rVV10 relaxation of the stack in our DFT code, 16 runs (167 atoms): 78 to 166 s each on 16 vCPUs (AMD EPYC)."]}